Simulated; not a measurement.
{"formula": "Ni3CuGe", "space_group": "Cmcm", "property": "orbital make-up of the electronic states", "method": {"name": "r²SCAN, with Löwdin's projections of the states", "program": "our DFT code", "known_error": "In our tests on 61 crystals, our DFT code and VASP agreed within 0.05 eV on a centre and 1 point on a share nine times in ten, but another choice of orbitals often changes a share by 10 to 60% of itself, and typically moves a centre by 0.1 eV, or by 0.3 for an early metal's d and 0.7 for a metal's p."}, "notes": ["Our DFT code projects the states on free atoms' orbitals, made orthogonal by Löwdin's method, and our own script averages over energy, so counts and shares are approximate.", "A shell's centre is the mean energy of the middle 80% of its filled states, over all its element's atoms, and its marks are the means around their 10% and 90% points. Its count includes its share of the bonds, so a formally empty shell has one too.", "Energies are from the Fermi level, and states are counted down to −12 eV, or −17 for Ge 4s and Ge 4p. A shell may have gaps between its marks, so its centre is a mean and needn't be a level. Weight in a distant band can pull a mark far out, and the centre too.", "Densities of states are of both spins, and are converged to about 5%, except beside narrow peaks and in dips. Those at the Fermi level are averaged over about 0.1 eV, so beside a steep edge they take in its tail.", "The rest of the states lies in shells that aren't named, such as most elements' outer s, or in no orbital, as between the atoms. Most metals' empty p shells aren't projected on, so their neighbours' counts and shares take in part of that weight."], "values": {"filled_shells": {"Ni 3d": {"electrons_per_atom": 8.9, "centre_eV": -1.95, "lower_mark_eV": -4.0, "upper_mark_eV": -0.6}, "Cu 3d": {"electrons_per_atom": 9.7, "centre_eV": -3.38, "lower_mark_eV": -4.8, "upper_mark_eV": -1.6}, "Ge 4s": {"electrons_per_atom": 1.5, "centre_eV": -10.04, "lower_mark_eV": -11.8, "upper_mark_eV": -4.1}, "Ge 4p": {"electrons_per_atom": 3.2, "centre_eV": -4.94, "lower_mark_eV": -7.3, "upper_mark_eV": -1.7}}, "states_at_the_fermi_level_per_eV_per_atom": 0.5, "mean_states_per_eV_per_atom_in_ranges_from_the_fermi_level": {"−1.5 to 0 eV": 1.52, "−0.3 to 0 eV": 0.69, "0 to 0.3 eV": 0.52, "0 to 1.5 eV": 0.42}, "shares_at_the_fermi_level_percent": {"Ni 3d": 75, "Ge 4p": 10, "Cu 3d": 4, "Ge 4s": 2, "the rest": 9}, "states_at_the_fermi_level_per_eV_per_atom_of_its_element": {"Ni 3d": 0.62, "Cu 3d": 0.11, "Ge 4s": 0.053, "Ge 4p": 0.24}}, "structure": {"cell": {"a": 3.662, "b": 16.573, "c": 3.674}, "sites": [["Ni", "4c", 0, 0.05, 0.25], ["Ni", "4c", 0, 0.2503, 0.25], ["Ni", "4c", 0, 0.4501, 0.25], ["Cu", "4c", 0, 0.648, 0.25], ["Ge", "4c", 0, 0.8509, 0.25]], "relaxed_in": "r²SCAN", "starting_structure": "a calculated one from the Alexandria database"}, "ground_state": {"method": "r²SCAN", "program": "our DFT code", "energy_above_hull_meV_per_atom": 73, "magnetic_order": "none"}, "notes_on_the_results": {"notes": ["Within 1.5 eV of the Fermi level the density of states, per eV and atom and averaged over about 0.1 eV, is highest (2.34) at −1.25 eV. It stays above half of that from −2.73 to −0.38 eV, which reaches beyond those 1.5 eV. Within 1.5 eV of the Fermi level it is lowest (0.27) at the upper end of that range."]}, "run_times": {"this_property": ["Our DFT code, r²SCAN single point with density of states (10 atoms, 10×10×10 k-mesh, 18×18×18 k-mesh for the density of states): 75 s on 16 vCPUs (Intel Xeon)."]}}